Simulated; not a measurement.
{"material": "amorphous Tb₀.₇Zr₀.₃O₁.₆₅ on GaAs", "family": "amorphous insulators on silicon, germanium and other cubic channels", "design": {"channel": "GaAs", "host": "Tb", "guest": "Zr", "share": 0.3, "nitrogen": 0}, "what": "one periodic stack of amorphous Tb₀.₇Zr₀.₃O₁.₆₅ and GaAs(001), with two interfaces", "formula": "Ga48Tb32Zr14As40O88", "method": "A stack is periodic, with two abrupt interfaces on GaAs(001), and has no native oxide, interlayer, hydrogen or fixed charge. Both of the channel's faces end in Ga. The insulator has just enough extra anions to take the electrons of the faces' cut bonds. The insulator was melted and quenched between the faces by the learned potential PET-MAD, with every mass set to 25 u, under restraints that keep the channel whole, its back bonds free of anions, the anions apart and the film unpolarised. Then r²SCAN relaxed it for up to about eight steps at one k-point, with the channel's inner planes held, and lined up the two sides by the potentials at their atoms. The insulator's edges are medians over 6 cells of the glass alone, which PET-MAD quenched and r²SCAN relaxed. They are from PBE0 with 1/ε∞ of exact exchange, in one snapshot of PET-MAD's zero-point and 300 K vibrations. The channel's edges are HSE06's at r²SCAN's lattice, with the valence edge raised as spin–orbit coupling raises r²SCAN's. The code is our DFT code, but for the channel's lattice and spin–orbit shift and the glass's ε∞, which are VASP's.", "check_against_measurements": {"summary": "This method failed its check, against internal photoemission from one group on 12 channels and photoemission from seven groups on silicon. Between channels, a change in the insulator's conduction edge over the channel's valence edge was 0.68 eV off (root mean square), where 0.5 was allowed and predicting no change gives 0.70. A change of insulator was 0.69 eV off for electrons, against 0.64, and 0.87 for holes, against 0.92. Without silica, both were about twice as far off as predicting no change. Against internal photoemission, the conduction edges of insulators other than silica lay 0.5 eV too low on silicon, on average, and 0.5 eV too high on germanium. Barriers for holes were 0.7 eV too high on average, and Al₂O₃'s and HfO₂'s on silicon 0.9 to 2.3 eV too high. Nine of the alloy channels weren't compared, SiGe among them. The channel's gap, which the barrier for electrons subtracts, is unchecked, as are the density, the permittivity and the bonds.", "properties": {}}, "known_limit": "Where our DFT code holds a lanthanide's 4f shell in the core, it uses pslibrary's PAW files with an added f projector. That projector was set by agreement with VASP, so a repeat in VASP isn't wholly independent.", "caveats": ["The potential feels no long-range field, and it sets where the ions near the interface end up, and so the interface's dipole. Melting eight pairs again in r²SCAN moved their mean barriers by up to 0.7 eV, and the standard errors leave that out.", "A stack has a gap if r²SCAN gives it over 0.3 eV at its one k-point. The others are averaged in, and the mean is unsound if they are the majority.", "The learned potential treated Tb as Y. DFT has Tb with its 4f shell in the core, so the edges leave out any 4f levels.", "By our own rule, a cell is partly crystallised if its cations' strongest Bragg peak is over half a perfect crystal's. Glassy ones have 0.15 to 0.4 of it, and some lie between.", "The hybrid's gaps of these glasses can miss those of real films by about 2 eV either way. Silica's is 9.9 eV against a measured 8.9 (Afanas'ev and Stesmans, 2000)."], "this_stack": {"electron_barrier_ev": 2.313, "hole_barrier_ev": 2.164, "r2scan_gap_at_one_k_point_ev": 1.736}, "mean_of_all_stacks": {"electron_barrier_ev": 1.912, "hole_barrier_ev": 2.565, "percent_with_a_gap": 100.0}, "partly_crystallised": false, "strongest_bragg_peak_of_the_cations": 0.256, "mean_atom_of_the_channel_faces": {"bonds_to_insulator_anions": 1.875, "bonds_to_insulator_cations": 0.0, "bonds_along_the_face": 0.0, "share_with_under_four_bonds": 0.125}, "largest_force_left_ev_angstrom": 0.191, "quench_ps": 13.8, "structure_from_learned_potential": {"lattice_angstrom": [[11.336, 0.0, 0.0], [0.0, 11.336, 0.0], [0.0, 0.0, 31.52]], "sites_fractional": [["Ga", 0.011, 0.0133, 0.4584], ["Ga", 0.2147, 0.218, 0.4384], ["Ga", 0.0157, 0.5441, 0.455], ["Ga", 0.2437, 0.7432, 0.4512], ["Ga", 0.5422, 0.0046, 0.4617], ["Ga", 0.7493, 0.2229, 0.4486], ["Ga", 0.5359, 0.5305, 0.4365], ["Ga", 0.7328, 0.7313, 0.4456], ["As", 0.1162, 0.3841, 0.4072], ["As", 0.3836, 0.1118, 0.4121], ["As", 0.1211, 0.8771, 0.4095], ["As", 0.3706, 0.6222, 0.403], ["As", 0.633, 0.3656, 0.4052], ["As", 0.8804, 0.1127, 0.4045], ["As", 0.6225, 0.8763, 0.4051], ["As", 0.8759, 0.623, 0.4034], ["Ga", 0.9981, 0.2498, 0.3604], ["Ga", 0.2503, 0.9969, 0.3625], ["Ga", 0.0009, 0.7552, 0.3606], ["Ga", 0.2486, 0.4954, 0.3591], ["Ga", 0.4949, 0.2458, 0.3616], ["Ga", 0.75, 0.9965, 0.3593], ["Ga", 0.4974, 0.7506, 0.3594], ["Ga", 0.7515, 0.4963, 0.3587], ["As", 0.125, 0.125, 0.3147], ["As", 0.375, 0.375, 0.3147], ["As", 0.125, 0.625, 0.3147], ["As", 0.375, 0.875, 0.3147], ["As", 0.625, 0.125, 0.3147], ["As", 0.875, 0.375, 0.3147], ["As", 0.625, 0.625, 0.3147], ["As", 0.875, 0.875, 0.3147], ["Ga", 0.0, 0.0, 0.2697], ["Ga", 0.25, 0.25, 0.2697], ["Ga", 0.0, 0.5, 0.2697], ["Ga", 0.25, 0.75, 0.2697], ["Ga", 0.5, 0.0, 0.2697], ["Ga", 0.75, 0.25, 0.2697], ["Ga", 0.5, 0.5, 0.2697], ["Ga", 0.75, 0.75, 0.2697], ["As", 0.125, 0.375, 0.2248], ["As", 0.375, 0.125, 0.2248], ["As", 0.125, 0.875, 0.2248], ["As", 0.375, 0.625, 0.2248], ["As", 0.625, 0.375, 0.2248], ["As", 0.875, 0.125, 0.2248], ["As", 0.625, 0.875, 0.2248], ["As", 0.875, 0.625, 0.2248], ["Ga", 0.0, 0.25, 0.1798], ["Ga", 0.25, 0.0, 0.1798], ["Ga", 0.0, 0.75, 0.1798], ["Ga", 0.25, 0.5, 0.1798], ["Ga", 0.5, 0.25, 0.1798], ["Ga", 0.75, 0.0, 0.1798], ["Ga", 0.5, 0.75, 0.1798], ["Ga", 0.75, 0.5, 0.1798], ["As", 0.125, 0.125, 0.1349], ["As", 0.375, 0.375, 0.1349], ["As", 0.125, 0.625, 0.1349], ["As", 0.375, 0.875, 0.1349], ["As", 0.625, 0.125, 0.1349], ["As", 0.875, 0.375, 0.1349], ["As", 0.625, 0.625, 0.1349], ["As", 0.875, 0.875, 0.1349], ["Ga", 0.0039, 0.0001, 0.089], ["Ga", 0.2527, 0.2499, 0.0868], ["Ga", 0.0021, 0.5004, 0.0913], ["Ga", 0.2442, 0.758, 0.0901], ["Ga", 0.4982, 0.0067, 0.0852], ["Ga", 0.75, 0.2456, 0.0891], ["Ga", 0.4994, 0.4991, 0.0894], ["Ga", 0.7449, 0.7536, 0.089], ["As", 0.1372, 0.3954, 0.0443], ["As", 0.3672, 0.1244, 0.0356], ["As", 0.1311, 0.8847, 0.041], ["As", 0.3725, 0.6354, 0.0458], ["As", 0.622, 0.3697, 0.0434], ["As", 0.8784, 0.1199, 0.0426], ["As", 0.6332, 0.882, 0.039], ["As", 0.8746, 0.6243, 0.0482], ["Ga", 0.9962, 0.273, 0.0082], ["Ga", 0.2668, 0.9761, 0.9827], ["Ga", 0.9994, 0.7492, 0.0047], ["Ga", 0.2239, 0.5655, 0.9962], ["Ga", 0.515, 0.2356, 0.9931], ["Ga", 0.7942, 0.9673, 0.992], ["Ga", 0.4784, 0.774, 0.0011], ["Ga", 0.7793, 0.4737, 0.0062], ["Tb", 0.2311, 0.4461, 0.6656], ["Zr", 0.3635, 0.3932, 0.773], ["Tb", 0.9008, 0.2567, 0.8287], ["O", 0.9533, 0.4138, 0.6119], ["O", 0.8174, 0.274, 0.4977], ["O", 0.6732, 0.058, 0.5705], ["O", 0.4684, 0.2809, 0.7389], ["O", 0.2189, 0.0919, 0.7226], ["O", 0.8506, 0.4489, 0.8521], ["O", 0.894, 0.3792, 0.9823], ["O", 0.8822, 0.2534, 0.8997], ["O", 0.9323, 0.2303, 0.6991], ["O", 0.5169, 0.3542, 0.8111], ["Tb", 0.2813, 0.0584, 0.8695], ["Tb", 0.5069, 0.8596, 0.7], ["Tb", 0.4793, 0.3118, 0.8763], ["Tb", 1.0, 0.0903, 0.9197], ["O", 0.6219, 0.6199, 0.4738], ["O", 0.7835, 0.2431, 0.6105], ["O", 0.379, 0.8638, 0.968], ["Zr", 0.8915, 0.6197, 0.831], ["O", 0.6055, 0.1774, 0.8595], ["Tb", 0.4729, 0.7386, 0.5263], ["O", 0.2067, 0.6282, 0.7601], ["Tb", 0.0237, 0.9482, 0.8209], ["O", 0.0741, 0.5317, 0.697], ["O", 0.1025, 0.1507, 0.4725], ["O", 0.7249, 0.6415, 0.8059], ["Tb", 0.274, 0.7346, 0.6076], ["O", 0.863, 0.7325, 0.6694], ["O", 0.8396, 0.4975, 0.677], ["O", 0.4711, 0.2034, 0.5498], ["O", 0.2433, 0.0592, 0.5741], ["O", 0.3027, 0.2474, 0.8861], ["Tb", 0.4489, 0.7908, 0.899], ["Tb", 0.7674, 0.911, 0.535], ["Zr", 0.9834, 0.5845, 0.6445], ["O", 0.1453, 0.628, 0.4741], ["O", 0.5643, 0.9212, 0.5107], ["O", 0.6364, 0.133, 0.4757], ["O", 0.6353, 0.3855, 0.6621], ["Tb", 0.7646, 0.3524, 0.7169], ["O", 0.1461, 0.5485, 0.6106], ["O", 0.9168, 0.6528, 0.8981], ["O", 0.4169, 0.1178, 0.6314], ["O", 0.0645, 0.4369, 0.9105], ["Tb", 0.2186, 0.7441, 0.7074], ["O", 0.6909, 0.1622, 0.6971], ["O", 0.0726, 0.5977, 0.8294], ["O", 0.3557, 0.8278, 0.7516], ["O", 0.8841, 0.8275, 0.9731], ["Tb", 0.4805, 0.0099, 0.5756], ["Zr", 0.8538, 0.8255, 0.9048], ["O", 0.8442, 0.9777, 0.6916], ["O", 0.3342, 0.619, 0.5512], ["O", 0.5956, 0.1274, 0.9644], ["O", 0.7291, 0.4994, 0.949], ["O", 0.4977, 0.7284, 0.8303], ["O", 0.1992, 0.0259, 0.9335], ["O", 0.6686, 0.7417, 0.5622], ["O", 0.4741, 0.0334, 0.7287], ["O", 0.3782, 0.1207, 0.8075], ["Zr", 0.9826, 0.8747, 0.6712], ["O", 0.7629, 0.2431, 0.7758], ["O", 0.619, 0.9062, 0.6422], ["O", 0.0091, 0.1638, 0.5666], ["O", 0.4347, 0.5333, 0.7463], ["O", 0.8115, 0.008, 0.9346], ["O", 0.4483, 0.9748, 0.8861], ["Zr", 0.8903, 0.4202, 0.915], ["Zr", 0.8054, 0.0814, 0.7422], ["Zr", 0.7216, 0.7582, 0.6236], ["O", 0.2772, 0.5181, 0.9437], ["O", 0.9593, 0.9741, 0.5117], ["Tb", 0.249, 0.048, 0.6543], ["O", 0.6974, 0.0111, 0.7847], ["Zr", 0.769, 0.4232, 0.6185], ["O", 0.5273, 0.6833, 0.954], ["O", 0.3165, 0.872, 0.6639], ["O", 0.0182, 0.3496, 0.7869], ["Tb", 0.6621, 0.2366, 0.5436], ["O", 0.8401, 0.8948, 0.6017], ["O", 0.4713, 0.3507, 0.9511], ["O", 0.1862, 0.26, 0.6391], ["O", 0.8146, 0.7577, 0.4938], ["O", 0.0717, 0.8704, 0.7231], ["O", 0.0579, 0.0105, 0.6333], ["Tb", 0.1667, 0.5417, 0.541], ["O", 0.9203, 0.5904, 0.7648], ["O", 0.2145, 0.9374, 0.8143], ["Tb", 0.3009, 0.2439, 0.5773], ["Zr", 0.0816, 0.9841, 0.5666], ["O", 0.9989, 0.9086, 0.8902], ["Tb", 0.5094, 0.223, 0.6782], ["Tb", 0.6256, 0.0442, 0.906], ["O", 0.3617, 0.8118, 0.4782], ["Tb", 0.3081, 0.7007, 0.8115], ["O", 0.1345, 0.8229, 0.5677], ["Tb", 0.7812, 0.5902, 0.5321], ["Tb", 0.7636, 0.6498, 0.7266], ["Tb", 0.5657, 0.1696, 0.7889], ["Tb", 0.668, 0.8279, 0.8116], ["O", 0.1879, 0.3527, 0.5346], ["O", 0.6912, 0.4339, 0.5603], ["O", 0.5509, 0.4998, 0.8834], ["O", 0.2763, 0.7318, 0.8789], ["O", 0.8706, 0.809, 0.8313], ["Tb", 0.994, 0.235, 0.63], ["O", 0.6414, 0.7921, 0.7423], ["O", 0.6144, 0.6571, 0.6639], ["Zr", 0.3222, 0.0046, 0.7636], ["O", 0.3446, 0.5052, 0.8222], ["O", 0.831, 0.6066, 0.599], ["Zr", 0.0782, 0.5134, 0.7658], ["Zr", 0.5539, 0.5123, 0.9432], ["Tb", 0.7474, 0.0526, 0.6358], ["Tb", 0.0799, 0.2177, 0.7413], ["O", 0.9579, 0.0903, 0.7764], ["O", 0.9652, 0.4963, 0.5085], ["O", 0.4117, 0.3883, 0.6588], ["Tb", 0.0058, 0.2857, 0.517], ["O", 0.6805, 0.8538, 0.8859], ["O", 0.3477, 0.6167, 0.669], ["Tb", 0.1311, 0.6217, 0.9015], ["O", 0.0912, 0.7405, 0.6502], ["O", 0.0814, 0.2187, 0.9633], ["O", 0.4169, 0.8352, 0.5797], ["O", 0.2095, 0.3744, 0.7382], ["O", 0.6504, 0.5001, 0.7371], ["Zr", 0.5103, 0.5203, 0.6871], ["Tb", 0.5625, 0.5446, 0.8093], ["O", 0.0491, 0.1196, 0.8544], ["O", 0.1031, 0.659, 0.9727], ["Tb", 0.2147, 0.3342, 0.9363]]}, "structure_after_r2scan": {"lattice_angstrom": [[11.336, 0.0, 0.0], [0.0, 11.336, 0.0], [0.0, 0.0, 31.52]], "sites_fractional": [["Ga", 0.006, 0.0146, 0.4586], ["Ga", 0.2137, 0.2189, 0.4398], ["Ga", 0.0123, 0.5457, 0.4548], ["Ga", 0.2406, 0.7458, 0.452], ["Ga", 0.5383, 0.0061, 0.4606], ["Ga", 0.7441, 0.2256, 0.4492], ["Ga", 0.5333, 0.5324, 0.437], ["Ga", 0.7302, 0.7336, 0.4461], ["As", 0.1155, 0.3844, 0.4075], ["As", 0.3809, 0.1131, 0.4119], ["As", 0.1182, 0.8787, 0.4097], ["As", 0.3688, 0.625, 0.4033], ["As", 0.63, 0.3676, 0.4052], ["As", 0.8769, 0.1155, 0.4051], ["As", 0.6213, 0.8774, 0.4049], ["As", 0.873, 0.6249, 0.4035], ["Ga", 0.9976, 0.2495, 0.3608], ["Ga", 0.2482, 0.9964, 0.3625], ["Ga", 0.0005, 0.7551, 0.3607], ["Ga", 0.2489, 0.4958, 0.3594], ["Ga", 0.4937, 0.246, 0.3616], ["Ga", 0.7498, 0.9968, 0.3594], ["Ga", 0.4976, 0.7505, 0.3595], ["Ga", 0.7513, 0.4968, 0.3589], ["As", 0.125, 0.125, 0.3147], ["As", 0.375, 0.375, 0.3147], ["As", 0.125, 0.625, 0.3147], ["As", 0.375, 0.875, 0.3147], ["As", 0.625, 0.125, 0.3147], ["As", 0.875, 0.375, 0.3147], ["As", 0.625, 0.625, 0.3147], ["As", 0.875, 0.875, 0.3147], ["Ga", 0.0, 0.0, 0.2697], ["Ga", 0.25, 0.25, 0.2697], ["Ga", 0.0, 0.5, 0.2697], ["Ga", 0.25, 0.75, 0.2697], ["Ga", 0.5, 0.0, 0.2697], ["Ga", 0.75, 0.25, 0.2697], ["Ga", 0.5, 0.5, 0.2697], ["Ga", 0.75, 0.75, 0.2697], ["As", 0.125, 0.375, 0.2248], ["As", 0.375, 0.125, 0.2248], ["As", 0.125, 0.875, 0.2248], ["As", 0.375, 0.625, 0.2248], ["As", 0.625, 0.375, 0.2248], ["As", 0.875, 0.125, 0.2248], ["As", 0.625, 0.875, 0.2248], ["As", 0.875, 0.625, 0.2248], ["Ga", 0.0, 0.25, 0.1798], ["Ga", 0.25, 0.0, 0.1798], ["Ga", 0.0, 0.75, 0.1798], ["Ga", 0.25, 0.5, 0.1798], ["Ga", 0.5, 0.25, 0.1798], ["Ga", 0.75, 0.0, 0.1798], ["Ga", 0.5, 0.75, 0.1798], ["Ga", 0.75, 0.5, 0.1798], ["As", 0.125, 0.125, 0.1349], ["As", 0.375, 0.375, 0.1349], ["As", 0.125, 0.625, 0.1349], ["As", 0.375, 0.875, 0.1349], ["As", 0.625, 0.125, 0.1349], ["As", 0.875, 0.375, 0.1349], ["As", 0.625, 0.625, 0.1349], ["As", 0.875, 0.875, 0.1349], ["Ga", 0.0017, 0.0, 0.0881], ["Ga", 0.2535, 0.2487, 0.0865], ["Ga", 0.0007, 0.5003, 0.0911], ["Ga", 0.2436, 0.7581, 0.0908], ["Ga", 0.499, 0.0023, 0.0853], ["Ga", 0.7502, 0.2481, 0.09], ["Ga", 0.4998, 0.4985, 0.0903], ["Ga", 0.7484, 0.7522, 0.089], ["As", 0.138, 0.3944, 0.0456], ["As", 0.3675, 0.1197, 0.0361], ["As", 0.1268, 0.879, 0.0416], ["As", 0.3754, 0.6352, 0.0496], ["As", 0.6193, 0.3679, 0.0447], ["As", 0.8785, 0.13, 0.0429], ["As", 0.6344, 0.879, 0.04], ["As", 0.8719, 0.6199, 0.0475], ["Ga", 0.9956, 0.2817, 0.0062], ["Ga", 0.263, 0.9692, 0.9854], ["Ga", 0.0075, 0.7324, 0.004], ["Ga", 0.2409, 0.5511, 0.9989], ["Ga", 0.5208, 0.2272, 0.995], ["Ga", 0.7459, 0.0233, 0.9941], ["Ga", 0.48, 0.7673, 0.0028], ["Ga", 0.7681, 0.4748, 0.0045], ["Tb", 0.2143, 0.4485, 0.6661], ["Zr", 0.3421, 0.394, 0.7709], ["Tb", 0.8917, 0.2535, 0.8306], ["O", 0.9427, 0.414, 0.616], ["O", 0.8101, 0.2807, 0.4979], ["O", 0.6536, 0.0622, 0.5714], ["O", 0.4286, 0.2677, 0.7364], ["O", 0.2026, 0.0843, 0.7248], ["O", 0.8347, 0.4435, 0.8511], ["O", 0.8916, 0.3881, 0.9821], ["O", 0.8871, 0.2592, 0.9019], ["O", 0.9195, 0.2388, 0.7027], ["O", 0.4984, 0.3491, 0.8067], ["Tb", 0.2617, 0.0497, 0.8709], ["Tb", 0.4861, 0.8502, 0.6995], ["Tb", 0.4659, 0.2985, 0.8721], ["Tb", 0.9952, 0.0777, 0.9242], ["O", 0.6195, 0.6216, 0.474], ["O", 0.7694, 0.2462, 0.6125], ["O", 0.3793, 0.8615, 0.9722], ["Zr", 0.8653, 0.6164, 0.8303], ["O", 0.596, 0.1654, 0.8567], ["Tb", 0.4676, 0.7385, 0.5276], ["O", 0.1888, 0.628, 0.7624], ["Tb", 0.0078, 0.9344, 0.821], ["O", 0.0611, 0.5503, 0.6986], ["O", 0.1003, 0.1504, 0.4727], ["O", 0.7024, 0.6419, 0.8058], ["Tb", 0.2628, 0.7399, 0.6079], ["O", 0.8458, 0.7398, 0.6702], ["O", 0.8238, 0.5044, 0.6773], ["O", 0.4616, 0.2191, 0.5492], ["O", 0.2407, 0.0729, 0.5726], ["O", 0.2852, 0.2422, 0.8846], ["Tb", 0.4401, 0.787, 0.9019], ["Tb", 0.7563, 0.9173, 0.5355], ["Zr", 0.9694, 0.5905, 0.6447], ["O", 0.1416, 0.6295, 0.4736], ["O", 0.5547, 0.9248, 0.5102], ["O", 0.6342, 0.132, 0.4764], ["O", 0.6214, 0.3898, 0.6618], ["Tb", 0.7515, 0.3585, 0.7188], ["O", 0.1323, 0.552, 0.6111], ["O", 0.8756, 0.6404, 0.8969], ["O", 0.4108, 0.1169, 0.631], ["O", 0.0508, 0.4699, 0.9109], ["Tb", 0.1944, 0.7388, 0.7074], ["O", 0.6702, 0.1695, 0.7019], ["O", 0.0485, 0.6239, 0.8297], ["O", 0.335, 0.8201, 0.752], ["O", 0.905, 0.7869, 0.9646], ["Tb", 0.4569, 0.0201, 0.5697], ["Zr", 0.8347, 0.8186, 0.9076], ["O", 0.84, 0.9975, 0.6902], ["O", 0.3263, 0.6214, 0.5524], ["O", 0.6173, 0.1095, 0.9742], ["O", 0.7082, 0.4893, 0.9492], ["O", 0.4761, 0.7316, 0.8319], ["O", 0.1855, 0.0128, 0.9375], ["O", 0.6612, 0.7457, 0.5618], ["O", 0.4588, 0.0224, 0.7312], ["O", 0.3696, 0.1031, 0.8103], ["Zr", 0.9658, 0.8804, 0.6693], ["O", 0.7532, 0.246, 0.7776], ["O", 0.6095, 0.901, 0.6462], ["O", 0.9983, 0.1699, 0.5666], ["O", 0.4122, 0.525, 0.7409], ["O", 0.8054, 0.9974, 0.9386], ["O", 0.4316, 0.9776, 0.8938], ["Zr", 0.8756, 0.4313, 0.9144], ["Zr", 0.7978, 0.0892, 0.7437], ["Zr", 0.7087, 0.7619, 0.6237], ["O", 0.3257, 0.4787, 0.956], ["O", 0.9531, 0.9798, 0.512], ["Tb", 0.2398, 0.0521, 0.6557], ["O", 0.6896, 0.0091, 0.783], ["Zr", 0.7589, 0.4269, 0.6193], ["O", 0.5167, 0.6716, 0.9561], ["O", 0.2969, 0.8717, 0.6649], ["O", 0.0225, 0.3478, 0.7936], ["Tb", 0.6542, 0.2424, 0.5441], ["O", 0.8229, 0.9021, 0.6036], ["O", 0.5011, 0.3123, 0.9451], ["O", 0.1725, 0.2594, 0.6425], ["O", 0.8095, 0.7638, 0.4943], ["O", 0.0456, 0.8653, 0.7233], ["O", 0.052, 0.0139, 0.6318], ["Tb", 0.1567, 0.5464, 0.5413], ["O", 0.8931, 0.5662, 0.7657], ["O", 0.201, 0.9211, 0.8161], ["Tb", 0.2976, 0.2623, 0.581], ["Zr", 0.0798, 0.9947, 0.5652], ["O", 0.9966, 0.876, 0.8909], ["Tb", 0.4958, 0.2332, 0.6758], ["Tb", 0.6102, 0.0405, 0.9065], ["O", 0.3544, 0.8165, 0.4803], ["Tb", 0.2823, 0.7086, 0.8147], ["O", 0.1306, 0.8335, 0.5661], ["Tb", 0.7775, 0.5925, 0.5317], ["Tb", 0.7454, 0.651, 0.7265], ["Tb", 0.5488, 0.1617, 0.7837], ["Tb", 0.6481, 0.8296, 0.8122], ["O", 0.1812, 0.3582, 0.5356], ["O", 0.6838, 0.4387, 0.5608], ["O", 0.5247, 0.4915, 0.8822], ["O", 0.2602, 0.7321, 0.8844], ["O", 0.8456, 0.8088, 0.833], ["Tb", 0.9793, 0.2314, 0.6316], ["O", 0.6185, 0.7874, 0.7438], ["O", 0.6003, 0.6589, 0.6635], ["Zr", 0.3078, 0.9949, 0.7647], ["O", 0.3303, 0.5075, 0.8202], ["O", 0.8233, 0.6102, 0.5993], ["Zr", 0.0614, 0.5139, 0.7668], ["Zr", 0.5254, 0.496, 0.9424], ["Tb", 0.7222, 0.0556, 0.6377], ["Tb", 0.0699, 0.2172, 0.7432], ["O", 0.9477, 0.0928, 0.7801], ["O", 0.9598, 0.4994, 0.5082], ["O", 0.3954, 0.3916, 0.6506], ["Tb", 0.0017, 0.2876, 0.5154], ["O", 0.6555, 0.8549, 0.8889], ["O", 0.3336, 0.6204, 0.668], ["Tb", 0.0851, 0.6701, 0.9025], ["O", 0.0735, 0.7477, 0.6473], ["O", 0.08, 0.2242, 0.9615], ["O", 0.4114, 0.8387, 0.5811], ["O", 0.1863, 0.3807, 0.7364], ["O", 0.6277, 0.5027, 0.7361], ["Zr", 0.4945, 0.5238, 0.6833], ["Tb", 0.5365, 0.5454, 0.8083], ["O", 0.043, 0.0973, 0.8589], ["O", 0.125, 0.6462, 0.9748], ["Tb", 0.193, 0.3497, 0.9289]]}, "definitions": "The barrier for holes is the channel's valence edge less the insulator's, and that for electrons is the insulator's conduction edge less the channel's. By our own rule, the glass's valence edge passes over one filled level for every 20 anions, which in oxides usually puts it 0.2 to 0.7 eV under the highest, and with nitrogen can put it further. Its conduction edge passes over up to as many empty levels that are spread over fewer than ten atoms.", "run_times": ["r²SCAN and HSE06 on the channel's crystal in our DFT code (8 atoms): 46 s on 16 vCPUs (Intel Xeon).", "melt, quench and vibrations of the glass with PET-MAD, 6 runs (98 atoms): 1,712 to 2,643 s each on 4 vCPUs (AMD EPYC).", "r²SCAN relaxation of the glass in our DFT code, 6 runs (98 atoms): 150 to 511 s each on 16 vCPUs (AMD EPYC, Intel Xeon).", "levels of the glass in our DFT code, once with HSE06 and twice with dielectric-dependent PBE0, 6 runs (98 atoms): 192 to 451 s each on 16 vCPUs (AMD EPYC, Intel Xeon).", "melt and quench of the insulator on the channel with PET-MAD, 10 runs (222 atoms): 500 to 1,130 s each on 16 vCPUs (AMD EPYC, Intel Xeon).", "r²SCAN relaxation of the stack in our DFT code, 10 runs (222 atoms): 287 to 617 s each on 16 vCPUs (AMD EPYC, Intel Xeon)."]}